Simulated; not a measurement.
{"formula": "Na3Ac2UTe6", "space_group": "C2/m", "property": "magnetic ordering temperature, exchange couplings and magnons", "method": {"name": "r²SCAN+rVV10 fit to collinear orders' energies, with a classical Monte Carlo", "program": "The DFT code and UppASD 6.0.2", "known_error": "Our tests had too few crystals with such spins to give its error."}, "notes": ["The couplings are from the energies of collinear orders, with the relaxed crystal held. 10 runs were made, in cells of up to 24 atoms. The k-meshes have 24 to 27 points.", "The Curie–Weiss temperature is much rougher than an ordering temperature, and can have the wrong sign where couplings compete.", "With the same couplings, quantum spins S would have mean-field and Curie–Weiss temperatures (S + 1)/S times as large as these classical ones.", "The remaining notes are on the crystal's structure and ground state.", "A partly filled 5f shell has several states in r²SCAN, and a calculation can end in one that is up to 0.1 eV per atom above the lowest, with another gap and another ranking of the magnetic orders.", "The ground state's moments on uranium are the spins alone, without the orbital moments that spin–orbit coupling brings. The real moments on uranium, and their order, may be quite different, or they may vanish.", "With moments on an open 5f shell, the gap in r²SCAN+rVV10 was typically one to two thirds of HSE06's in our tests, both without spin–orbit coupling, which may narrow them.", "With spin–orbit coupling a gap in r²SCAN+rVV10 is usually too narrow, so it needn't be nearer the real one than the gap without.", "r²SCAN+rVV10 can choose the wrong magnetic order, or give one to a crystal that really has none."], "caution": "Some of these results are doubtful; see the notes after them.", "structure": {"cell": {"a": 20.073, "b": 4.676, "c": 9.196, "beta": 101.74}, "sites": [["Na", "2a", 0, 0, 0], ["Na", "4i", 0.3326, 0, 0.6667], ["Ac", "4i", 0.3347, 0, 0.17], ["U", "2c", 0, 0, 0.5], ["Te", "4i", 0.1629, 0, 0.575], ["Te", "4i", 0.1654, 0, 0.0861], ["Te", "4i", 0.4977, 0, 0.7382]], "relaxed_in": "r²SCAN+rVV10", "starting_structure": "a calculated one from the Alexandria database"}, "values": {"neel_temperature_K": null}, "ground_state": {"method": "r²SCAN+rVV10", "program": "dft", "energy_above_hull_meV_per_atom": 6, "magnetic_order": "antiferromagnetic"}, "notes_on_the_results": {"notes": ["The fit is too poor for any of the figures below to be given as a value. Such a misfit comes from couplings of more than two spins, from orbitals that are filled differently in different orders, or from longer couplings than could be fitted.", "They are fitted to E = −Σ J e·e over pairs of unit vectors, so a positive J favours parallel spins. There are 3 couplings, out to 10.3 Å, which take in those of longer bonds. Of the couplings, 2 are too small to tell from none, and taken as none. The fit has no separate term for one bond within that reach, at 9.35 Å, so its coupling is either missing or taken in by others. The model lacks a coupling between spins two steps apart along a row of neighbours, at 9.4 Å, which no order in a merely doubled cell can show. The fit misses the energies by 2.1 meV per spin, where those energies span 12 meV per spin. The spins are U 3.0 μB, by the orders' net moments. Spin–orbit coupling is left out, and the functional describes the f moments of U badly, so what follows may be far from the truth.", "The chief couplings in meV, each with the first atom's number of such neighbours and how their spins lie: U–U +4.50 (2 at 4.68 Å, opposed).", "All of one atom's couplings add up to: U −9.00 meV. In such a sum each counts as positive where it favours this order. In the model, parallel spins lie 9.0 meV per spin below this order, with the structure held.", "Cooled in UppASD, the model ends in a spiral or canted state, 9.0 meV per spin below this order. In that state the U–U pairs at 4.68 Å that are opposed in this order have a mean cosine of +1.00.", "In a classical Monte Carlo (UppASD) it is disordered even at a twenty-fifth of the 35 K of mean field, so no ordering temperature or magnons are given. Its couplings of over a twentieth of the strongest join the spins only into chains. The Curie–Weiss temperature is +35 K for these classical spins.", "The remaining notes are on the crystal's structure and ground state.", "The ground state's band edges weren't searched for again with spin–orbit coupling, so its gap with that may be too wide."]}, "run_times": {"this_property": ["r²SCAN+rVV10 single point, 10 runs (24 atoms, spin-polarised): from 4.9 min to 42 min (both of those: 24 k-points) on 16 vCPUs, summing to 2.6 h.", "UppASD, classical Heisenberg Monte Carlo temperature scan with the model's ground state (2 spins and 2 couplings per cell, supercells of some thousands of spins): 16 s on 16 vCPUs (Intel Xeon).", "Together these used 42 vCPU-hours."]}}